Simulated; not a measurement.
{"formula": "Ca2Bi2Se5", "space_group": "P-3m1", "property": "refractive index and optical absorption", "method": {"name": "r²SCAN+rVV10 by independent particles, moved to HSE06's gap, without excitons, local fields, phonons or spin–orbit coupling", "program": "dft", "known_error": "In our test on PbTe, whose gap spin–orbit coupling nearly closes, this method falsely made it a solar cell of 28% efficiency."}, "notes": ["Local fields would lower the index and the absorption most for light polarised perpendicular to its layers. In our tests on four layered semiconductors, that index less the one within the layers was 0.2 to 0.6 too high, so a large birefringence may be half the real one, and a small one many times too small or of the wrong sign. If p, d or f levels of Bi form a band edge, spin–orbit coupling mixes them, which can brighten a weak or forbidden transition, though not one that parity forbids, and can shrink the spread between polarisations.", "The onsets share the error of HSE06's gap. In our tests on 56 compounds of Tl, Pb or Bi, HSE06 without spin–orbit coupling missed the measured gap by 0.5 eV on average, and was usually too wide.", "The remaining notes are on the crystal's structure and ground state.", "The ground state's two gaps alone don't show whether spin–orbit coupling has inverted the bands.", "Without spin–orbit coupling, the gap in r²SCAN+rVV10 of a compound of Pb, Bi or Po can be far wider than the real one, as it is in PbTe and Bi₂Te₃.", "With spin–orbit coupling a gap in r²SCAN+rVV10 is usually too narrow, unless the bands are inverted, so it needn't be nearer the real one than the gap without."], "caution": "Some of these results are doubtful; see the notes after them.", "values": {"refractive_index_at_long_wavelengths": 3.1, "electronic_permittivity": 9.6, "refractive_index_at_589_nm": 3.73, "refractive_index_at_589_nm_by_polarisation": {"across c": 3.85, "along c": 3.46}, "birefringence_at_long_wavelengths": 0.152, "birefringence_at_589_nm": 0.388, "abbe_number": null, "onset_of_direct_absorption_at_1_per_μm_eV": 1.93, "onset_above_band_gap_eV": 0.49, "onset_of_direct_absorption_at_10_per_μm_eV": 2.43, "direct_absorption_at_589_nm_per_μm": 1.9, "efficiency_of_an_ideal_solar_cell_0.5_μm_thick_by_direct_absorption_percent": 20.8}, "structure": {"cell": {"a": 4.163, "c": 16.638}, "sites": [["Ca", "2d", "1/3", "2/3", 0.1027], ["Bi", "2c", 0, 0, 0.3227], ["Se", "1a", 0, 0, 0], ["Se", "2d", "1/3", "2/3", 0.4147], ["Se", "2d", "1/3", "2/3", 0.7955]], "relaxed_in": "r²SCAN+rVV10", "starting_structure": "a calculated one, made by putting other elements into a structure from the Materials Project or the Crystallography Open Database and relaxing it with the learned potential PET-OMat"}, "ground_state": {"method": "r²SCAN+rVV10", "program": "dft", "energy_above_hull_meV_per_atom": 15, "magnetic_order": "none"}, "notes_on_the_results": {"notes": ["Spin–orbit coupling takes much of HSE06's gap, so this spectrum, which lacks it, may be far from the real one.", "Every transition is moved up by 0.25 eV, which makes the least direct gap 1.44 eV, as in HSE06. That is also its band gap.", "The transition across r²SCAN+rVV10's least direct gap, at Γ, is weak: its Kane energy 2|p|²/m is 0.40 eV, as a mean over polarisations (0.00 across c and 1.2 along c). The first transition at that point whose mean Kane energy is 1 eV or more lies 0.88 eV higher.", "Direct absorption that is under 1 per μm, but can still matter in a thick piece, begins at the least direct gap of 1.44 eV.", "Some polarisation reaches 1 per μm at 1.71 eV, and at 2.05 eV all of them do, a spread of 0.34 eV. By axis, it is first reached at 2.05 eV across c and 1.71 eV along c.", "Up to 8 eV, the mean ε₂, smoothed, has peaks of 18 at 4.2 eV and 4.3 at 7.5 eV.", "Light of 589 nm lies above the direct gap, so the index there is the real part of a complex one, which we haven't tested and which can change fast with the wavelength. The mean index rises by 0.6056 from 656 to 486 nm, for an Abbe number of 4.5, which doesn't count, since the crystal absorbs at or near those wavelengths.", "Sunlight (AM1.5G) offers 31.2 mA/cm² above the band gap of 1.44 eV, of which a film 500 nm thick on a mirror, with no reflection at its front, absorbs 19.9. With only the radiative loss of a perfect absorber with that gap, a film's efficiency would be 20.8%.", "Spin–orbit coupling, which is left out, narrows the least direct gap by 0.74 eV, and may move the onsets by as much. The absorption at 589 nm could then be much stronger. A solar cell's efficiency could be far from this one."]}, "run_times": {"this_property": ["HSE06 single point (9 atoms, 98 k-points): 21 s on 16 vCPUs (AMD EPYC).", "r²SCAN+rVV10 single point with independent-particle optics, 2 runs (9 atoms, 98 k-points): 26 s (1 k-point for the optics, 25 empty bands) and 6.3 min (55 empty bands) on 4 vCPUs (AMD EPYC).", "Together these used 33 vCPU-minutes."]}}